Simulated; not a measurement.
{"formula": "RhBi", "space_group": "Pnma", "property": "plasma frequency and Fermi velocity", "method": {"name": "r²SCAN", "program": "The DFT code and BoltzTraP2 26.3.1", "known_error": "In our tests on 28 metals, its plasma frequencies missed the measured ones by 13% in the median and were mostly too high, most of all in the magnets Fe and FeSn, at 1.7 and 2.6 times the measured."}, "notes": ["BoltzTraP2 interpolated the bands from 1440 irreducible k-points. The sums over the Fermi surface are at 300 K, without spin–orbit coupling. The plasma frequency is Drude's, unscreened. All electrons are taken to have one mean free path λ, which isn't calculated. Correlations that make electrons heavier are left out."], "caution": "The crystal's structure or ground state is in some doubt; see the notes after the results.", "values": {"plasma_frequency_eV": 3.37, "rms_fermi_velocity_1e5_m_per_s": 4.47, "resistivity_times_mean_free_path_1e-16_ohm_m2": 21.3, "lowest_plasma_frequency_eV": 3.05, "highest_plasma_frequency_eV": 3.79, "resistivity_times_mean_free_path_along_best_axis_1e-16_ohm_m2": 18.0, "resistivity_times_mean_free_path_along_worst_axis_1e-16_ohm_m2": 25.0}, "structure": {"cell": {"a": 6.216, "b": 4.014, "c": 6.586}, "sites": [["Rh", "4c", 0.0057, 0.25, 0.1951], ["Bi", "4c", 0.2014, 0.25, 0.5936]], "relaxed_in": "r²SCAN", "starting_structure": "a calculated one from the Alexandria database"}, "ground_state": {"method": "r²SCAN", "program": "dft", "energy_above_hull_meV_per_atom": 16, "magnetic_order": "none"}, "notes_on_the_results": {"notes": ["The plasma frequency is 3.79 eV along b, 3.22 along c and 3.05 along a, with a root mean square of 3.37. On their own k-mesh, these sums have 0.45 states per eV and atom at the Fermi level.", "The resistivity times λ is 18.0 × 10⁻¹⁶ Ω m² along b, 22.0 along c and 25.0 along a, with a harmonic mean of 21.3.", "The remaining notes are on the crystal's structure and ground state.", "Started from a learned potential's guess instead, DFT relaxes the crystal into another form, with space group Pnma and 21.00 Å³ per atom, which is 16 meV per atom lower.", "The crystal lies 16 meV per atom above another structure of this formula, a measured one (COD 9008914) in space group P6_3/mmc."]}, "run_times": {"this_property": ["r²SCAN single point with band energies (8 atoms, 280 k-points, bands at 90 k-points): 19 s on 4 vCPUs (AMD EPYC).", "r²SCAN single point with band energies, 6 runs (8 atoms, 280 k-points): from 12 s (bands at 224 k-points) to 26 s (bands at 1,440 k-points) on 16 vCPUs (AMD EPYC), summing to 88 s.", "BoltzTraP2, band interpolation and Boltzmann transport, 4 runs (8 atoms, 6 bands): from 4 s (90 irreducible k-points) to 11 s (1,440 irreducible k-points) on 4 vCPUs (AMD EPYC), summing to 25 s.", "Together these used 26 vCPU-minutes."]}}